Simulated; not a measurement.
{"material": "amorphous HfSiO₄", "defect": "Zr in place of Si", "method": "These results are calculated by density functional theory, in the hybrid HSE06 unless a key names another functional. The film is modelled by 6 periodic cells, with no surface, which were chosen from 8 for a low energy, a wide gap and few dangling bonds. First the learned potential PET-MAD-S 1.6 quenched them from the melt at about 70 K/ps, with springs to keep hot anions from pairing. r²SCAN then aged each by keeping whichever of over 100 local disturbances lowered it, and r²SCAN+rVV10 relaxed it to zero stress. Plain r²SCAN then relaxed its atoms once more. Each site is a random Si atom of a cell. The film only relaxes about the defect, and isn't melted or annealed with it, so an impurity that was there during growth may be bonded otherwise. Our plane-wave PAW DFT code relaxed each charge at fixed volume and spin, first in r²SCAN (500 eV) from distorted starts and from the neighbouring charges' structures, and then in HSE06 (450 eV) from the best of those, at Γ. Spin–orbit coupling and zero-point motion are left out. Charged cells have Kumagai and Oba's correction, and vertical levels that of Gake et al., both in our own code, with the film's dielectric constants from perturbation theory in r²SCAN, at Γ in one to three of its cells.", "known_error": "In our tests, mostly on vacancies, H and main-group guests in oxides and nitrides, a site's thermodynamic level in HSE06 moved by 0.05 eV in VASP at the same structures (root mean square), by 0.2 in a cell four times as large, and by 0.2 with 60% more starts, which moved a mean of six sites by 0.1. Most hardly moved, and a few by 1 eV or more. Those starts moved HSE06's vertical levels by 0.4 eV, and formation energies in both HSE06 and r²SCAN by 0.2, apart from two sites in Si₃N₄. Where we compared them, HSE06's gaps of such cells lay from about 1.5 eV under measured ones (SiO₂ and AlN) to about 1 over (Nb₂O₅), so whether a level near an edge is in a real film's gap isn't settled.", "check_against_measurements": "In HSE06, eleven vertical levels in amorphous oxides were 0.9 eV from measured absorption, photoemission and detrapping energies (root mean square), which misses our bar of 0.6, though an absorption also has the attraction that these leave out. The error in a change was 1.2 eV, against 2.1 for predicting none. HSE06's thermodynamic levels in two silicate glasses failed against redox potentials in melts: under 80% of pairs were in order, and changes were worse than predicting none. A melt compensates each charge and these cells don't, and the errors follow the defect's charge, by about 1 eV for each unit.", "definitions": "A level is the Fermi level at which two relaxed charges are equal in energy, whatever barrier lies between them. A vertical level keeps the atoms of its first charge, and has no attraction between electron and hole. Each method's edges are its own highest filled and lowest empty levels of the same cell with nothing added. They can be tail states, and they and the film's own traps can lie on the miscoordinated atoms that a fast quench leaves. U is the level at which a charge gains an electron less that at which it loses one. It is given only at sites where every carrier is on or beside the defect, and the spin on the Zr changes in both steps with no bond between anions made or broken, so its mean needn't be the difference of the mean levels. A carrier counts as spread if under about half of it lies in a sphere of 15 atoms' volume. So small a cell can't hold a shallow, hydrogen-like state. A state with no unpaired electron is spin-restricted. Each method has its own state of each charge, which is the lowest that it found, except that one with a spread carrier has to be 0.7 eV lower to count, and one with a carrier trapped elsewhere 0.5 eV. Charges that weren't tried can be lower, as the film itself can trap further carriers. A bond is any contact within 0.45 Å of the covalent radii's sum that no third atom bridges at over 80°. Formation energies have the Fermi level at the method's own valence edge, and exchange atoms with ω-Zr and Si. They leave out what the glass itself gained, where undoing the defect shows a gain. If the Zr held all the change, its formal valence would be the charge plus 4. An atom's spin or share is that in its Voronoi cell.", "charges_tried": ["+1", "0", "−1"], "site": "5 of 6", "place_angstrom": [4.38, 3.44, 7.26], "bonds_of_the_Si_that_was_there_in_r2scan": "O at 1.59, O at 1.60, O at 1.61, O at 1.63 Å", "the_host_cells_atoms_by_number_of_bonds_in_r2scan": {"Hf": {"5": 5, "6": 9, "7": 4}, "O": {"2": 40, "3": 29, "4": 3}, "Si": {"4": 18}}, "structure_before_relaxing_made_from_the_r2scan_host": {"lattice_angstrom": [[11.917, 0.089, -0.048], [0.1, 10.959, -0.023], [-0.044, -0.022, 11.707]], "positions_angstrom": {"Hf1": [8.77, 1.28, 11.3], "Hf2": [3.52, 7.93, 1.06], "Hf3": [5.63, 10.28, 0.23], "Hf4": [7.26, 10.35, 9.0], "Hf5": [11.68, 1.98, 4.82], "Hf6": [3.83, 9.63, 4.35], "Hf7": [6.43, 8.06, 6.2], "Hf8": [4.87, 8.41, 9.19], "Hf9": [7.52, 6.52, 8.94], "Hf10": [10.15, 3.34, 2.2], "Hf11": [7.11, 8.44, 2.9], "Hf12": [7.24, 3.29, 9.19], "Hf13": [11.33, 5.19, 5.19], "Hf14": [0.29, 3.2, 10.49], "Hf15": [1.76, 10.79, 9.39], "Hf16": [8.92, 8.49, 11.28], "Hf17": [0.06, 0.48, 0.44], "Hf18": [10.35, 4.05, 7.98], "O19": [3.36, 3.97, 8.41], "O20": [3.06, 6.53, 9.05], "O21": [10.43, 0.71, 10.25], "O22": [10.52, 1.32, 3.08], "O23": [12.01, 10.23, 8.63], "O24": [5.75, 6.94, 8.07], "O25": [9.33, 9.65, 9.22], "O26": [10.73, 4.71, 10.14], "O27": [1.11, 6.04, 4.98], "O28": [8.04, 8.33, 4.79], "O29": [8.25, 10.84, 2.82], "O30": [1.53, 7.56, 7.08], "O31": [10.36, 8.79, 5.96], "O32": [9.82, 6.41, 4.9], "O33": [5.85, 2.89, 10.71], "O34": [8.52, 4.91, 8.46], "O35": [10.9, 3.3, 6.06], "O36": [6.68, 6.6, 2.67], "O37": [0.69, 7.6, 9.62], "O38": [2.1, 0.93, 7.92], "O39": [6.04, 6.36, 5.38], "O40": [10.88, 8.17, 11.49], "O41": [10.05, 0.55, 7.5], "O42": [5.52, 9.01, 1.8], "O43": [1.62, 1.9, 5.44], "O44": [7.21, 8.32, 9.88], "O45": [6.12, 0.85, 1.35], "O46": [4.07, 4.96, 10.86], "O47": [11.17, 2.48, 0.46], "O48": [8.79, 6.39, 10.75], "O49": [5.72, 9.12, 4.58], "O50": [7.51, 0.25, 7.24], "O51": [1.34, 0.48, 1.91], "O52": [11.59, 3.72, 3.56], "O53": [8.39, 8.41, 1.4], "O54": [8.7, 1.75, 5.4], "O55": [8.72, 2.66, 7.79], "O56": [5.89, 9.38, 7.68], "O57": [8.45, 2.06, 1.49], "O58": [3.17, 10.62, 5.87], "O59": [5.26, 4.59, 3.55], "O60": [1.71, 7.49, 0.34], "O61": [3.64, 10.64, 0.53], "O62": [10.53, 9.63, 3.43], "O63": [11.61, 11.06, 5.31], "O64": [3.98, 2.03, 6.62], "O65": [7.8, 10.4, 11.31], "O66": [11.17, 5.58, 7.12], "O67": [5.84, 3.29, 7.88], "O68": [8.3, 7.44, 7.07], "O69": [1.64, 4.57, 10.28], "O70": [4.63, 8.21, 11.17], "O71": [11.74, 2.81, 8.69], "O72": [3.7, 0.37, 3.22], "O73": [0.91, 9.76, 11.18], "O74": [3.19, 7.84, 5.03], "O75": [5.96, 4.7, 0.99], "O76": [5.39, 10.35, 9.91], "O77": [4.39, 4.5, 6.05], "O78": [10.21, 10.81, 1.0], "O79": [7.63, 1.3, 9.68], "O80": [8.87, 3.71, 3.67], "O81": [2.84, 9.01, 8.9], "O82": [6.82, 2.05, 3.62], "O83": [2.78, 9.19, 2.49], "O84": [6.51, 5.19, 10.09], "O85": [8.66, 3.46, 10.85], "O86": [9.91, 4.9, 1.0], "O87": [6.94, 3.88, 5.46], "O88": [0.75, 8.63, 4.77], "O89": [1.23, 1.33, 10.74], "O90": [4.13, 6.35, 1.94], "Si91": [8.7, 1.27, 6.96], "Si92": [7.29, 1.24, 2.34], "Si93": [7.84, 2.89, 4.58], "Si94": [0.51, 8.15, 11.15], "Si95": [2.66, 1.13, 6.41], "Si96": [5.55, 4.38, 11.16], "Si97": [5.65, 4.84, 5.11], "Si98": [10.5, 10.73, 8.84], "Si99": [9.23, 7.66, 5.71], "Si100": [9.9, 10.86, 2.62], "Si101": [9.46, 4.92, 11.15], "Si102": [11.31, 9.56, 4.89], "Si103": [1.93, 7.63, 8.61], "Si104": [5.5, 5.56, 2.29], "Si105": [2.92, 10.8, 1.99], "Si106": [3.04, 4.97, 9.63], "Si107": [1.69, 7.47, 5.45], "Zr108": [4.38, 3.44, 7.26]}}, "gap_in_hse06_ev": 5.92, "gap_in_r2scan_ev": 4.71, "levels": [{"charges": "+1/0", "above_valence_edge_in_hse06_ev": 0.57, "below_conduction_edge_in_hse06_ev": 5.35, "above_valence_edge_in_r2scan_ev": -0.11, "notes_on_hse06": ["Here the spin changes on the atoms beside the Zr, and hardly on the Zr itself."]}, {"charges": "0/−1", "above_valence_edge_in_hse06_ev": 5.32, "below_conduction_edge_in_hse06_ev": 0.6, "above_valence_edge_in_r2scan_ev": 4.41, "notes_on_hse06": ["Here a carrier lies mainly on the film's atoms beyond the defect's first neighbours at charge −1, in a trap that the film has anyway or that the defect made."]}], "vertical_levels": [{"from_charge": "+1", "to_charge": "0", "above_valence_edge_in_hse06_ev": 2.2, "below_conduction_edge_in_hse06_ev": 3.72}], "states_in_hse06": [{"charge": "+1", "unpaired_electrons": 1, "carriers": "on or beside the defect", "lowest_of_the_charges_tried_at_fermi_levels": "below 0.57 eV", "formation_energy_in_r2scan_ev": -0.17, "correction_included_in_hse06_ev": 0.33, "bonds_of_the_added_Zr": "O at 1.85, O at 1.93, O at 1.95, O at 2.22, O at 2.37 Å", "atoms_with_most_spin": [{"atom": "O64", "spin": 0.85, "from_the_added_atom_angstrom": 2.2, "bonds": "Si at 1.70, Zr at 2.22 Å"}], "other_minima": [{"uncorrected_energy_over_this_in_hse06_ev": -0.15, "unpaired_electrons": 1, "carriers": "some trapped elsewhere in the film"}], "unpaired_electrons_tried_in_either_method": [1], "starts": {"HSE06": 3, "r²SCAN": 10}, "largest_force_ev_per_angstrom": 0.041, "relaxed_positions_of_atoms_that_moved_over_0.15_angstrom": {"Hf6": [3.76, 9.4, 4.24], "Hf14": [0.35, 3.32, 10.56], "Hf15": [1.88, 10.97, 9.31], "O19": [3.19, 4.05, 8.83], "O20": [3.02, 6.66, 9.17], "O23": [12.15, 10.54, 8.5], "O25": [9.44, 9.76, 9.18], "O27": [1.03, 5.88, 5.06], "O33": [5.69, 2.99, 10.71], "O37": [0.63, 7.76, 9.49], "O38": [2.67, 1.09, 7.79], "O39": [5.85, 6.25, 5.53], "O40": [10.94, 8.3, 11.46], "O46": [4.07, 5.24, 11.07], "O49": [5.64, 9.0, 4.59], "O58": [2.86, 10.21, 5.83], "O60": [1.77, 7.58, 0.19], "O64": [4.15, 1.48, 5.81], "O66": [10.97, 5.58, 7.1], "O67": [5.82, 2.77, 7.94], "O69": [1.56, 4.84, 10.67], "O71": [11.94, 3.01, 8.69], "O72": [3.58, 0.26, 3.31], "O73": [1.0, 9.88, 11.01], "O74": [3.1, 7.62, 4.84], "O77": [4.28, 4.2, 5.96], "O83": [2.78, 9.13, 2.36], "O88": [0.66, 8.46, 4.73], "Si94": [0.56, 8.26, 11.05], "Si95": [2.64, 0.8, 6.14], "Si98": [10.58, 10.86, 8.79], "Si106": [2.93, 5.18, 9.93], "Si107": [1.63, 7.33, 5.4], "Zr108": [4.05, 2.99, 7.44]}}, {"charge": "0", "unpaired_electrons": 0, "lowest_of_the_charges_tried_at_fermi_levels": "above 0.57 eV and below 5.32 eV", "formation_energy_in_r2scan_ev": -0.28, "bonds_of_the_added_Zr": "O at 1.88, O at 1.93, O at 1.98, O at 2.01, O at 2.68 Å", "unpaired_electrons_tried_in_either_method": [0], "starts": {"HSE06": 1, "r²SCAN": 9}, "largest_force_ev_per_angstrom": 0.017, "relaxed_positions_of_atoms_that_moved_over_0.15_angstrom": {"Hf6": [3.77, 9.49, 4.28], "Hf15": [1.85, 10.92, 9.31], "O19": [3.12, 3.93, 8.78], "O23": [12.1, 10.42, 8.53], "O38": [2.47, 1.02, 7.85], "O43": [1.53, 1.77, 5.45], "O46": [4.06, 5.14, 11.01], "O58": [2.81, 10.26, 5.79], "O64": [4.08, 1.56, 5.99], "O67": [5.92, 2.9, 7.88], "O69": [1.56, 4.79, 10.66], "O71": [11.89, 2.97, 8.7], "O74": [3.14, 7.67, 4.85], "O88": [0.68, 8.47, 4.71], "Si95": [2.66, 0.86, 6.19], "Si106": [2.92, 5.07, 9.86], "Zr108": [4.14, 3.05, 7.29]}}, {"charge": "−1", "unpaired_electrons": 1, "carriers": "some trapped elsewhere in the film", "lowest_of_the_charges_tried_at_fermi_levels": "above 5.32 eV", "formation_energy_in_r2scan_ev": 4.14, "correction_included_in_hse06_ev": 0.01, "bonds_of_the_added_Zr": "O at 1.88, O at 1.93, O at 1.99, O at 2.01, O at 2.57 Å", "atoms_with_most_spin": [{"atom": "Hf7", "spin": 0.27, "from_the_added_atom_angstrom": 5.6, "bonds": "O at 1.93, O at 2.06, O at 2.09, O at 2.20, O at 2.23, O at 2.27 Å"}, {"atom": "Hf8", "spin": 0.25, "from_the_added_atom_angstrom": 5.7, "bonds": "O at 2.02, O at 2.02, O at 2.06, O at 2.15, O at 2.17, O at 2.69, O at 2.78 Å"}], "unpaired_electrons_tried_in_either_method": [1], "starts": {"HSE06": 2, "r²SCAN": 9}, "largest_force_ev_per_angstrom": 0.014, "relaxed_positions_of_atoms_that_moved_over_0.15_angstrom": {"Hf2": [3.6, 7.89, 0.94], "Hf5": [11.53, 1.91, 4.91], "Hf6": [3.71, 9.43, 4.35], "Hf7": [6.28, 8.0, 6.2], "Hf8": [4.82, 8.53, 8.99], "Hf13": [11.2, 5.13, 5.22], "Hf14": [0.35, 3.31, 10.58], "Hf15": [1.86, 10.97, 9.32], "O19": [3.12, 3.96, 8.77], "O21": [10.51, 0.87, 10.22], "O23": [12.14, 10.51, 8.5], "O25": [9.48, 9.81, 9.18], "O27": [1.02, 5.87, 5.04], "O33": [5.7, 2.98, 10.68], "O37": [0.61, 7.74, 9.49], "O38": [2.5, 1.09, 7.86], "O41": [10.14, 0.73, 7.45], "O43": [1.48, 1.78, 5.49], "O44": [7.45, 8.38, 9.9], "O46": [4.07, 5.21, 10.97], "O49": [5.62, 9.02, 4.5], "O56": [6.13, 9.4, 7.7], "O58": [2.7, 10.27, 5.82], "O60": [1.78, 7.59, 0.18], "O64": [4.05, 1.54, 5.97], "O66": [11.02, 5.63, 7.13], "O67": [5.91, 2.92, 7.89], "O69": [1.57, 4.81, 10.67], "O70": [4.64, 8.3, 11.03], "O71": [11.92, 3.01, 8.72], "O72": [3.63, 0.24, 3.3], "O73": [0.94, 9.87, 11.04], "O74": [3.04, 7.61, 4.78], "O77": [4.27, 4.39, 5.99], "O88": [0.6, 8.43, 4.69], "Si95": [2.62, 0.87, 6.19], "Si98": [10.6, 10.91, 8.79], "Si106": [2.92, 5.12, 9.84], "Si107": [1.59, 7.33, 5.38], "Zr108": [4.13, 3.0, 7.32]}}]}